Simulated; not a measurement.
{"formula": "ZnCr2S4", "space_group": "Fd-3m", "property": "relaxed structure and ground state", "method": {"name": "rVV10", "program": "VASP 6.6.1", "in_general": "The crystal is relaxed with density functional theory in VASP, a plane-wave PAW code, using rVV10, a nonlocal van der Waals functional, with spin. DFT starts from a learned potential's guess (PET-MAD or PET-OMat) where that lies near the starting structure, and from the starting structure too where the guess goes far. A few collinear magnetic orders are tried wherever a moment survives, and the relaxation keeps the starting symmetry unless such an order lowers it. All this is at 0 K, for perfectly ordered crystals, without zero-point energy, spin–orbit coupling or a Hubbard U. VASP gives the energies, forces and stresses, and our own optimiser moves the atoms and the cell, with the stress corrected for the finite cutoff.", "caveats": ["This functional's exchange is a GGA's, which makes a magnetic insulator's gap far too narrow, or closes it. In our test rev-vdW-DF2 gave NiCl₂ 1.0 eV, where HSE06 gave 4.2."]}, "notes": ["This functional's exchange is a GGA's, which makes a magnetic insulator's gap far too narrow, or closes it. In our test rev-vdW-DF2 gave NiCl₂ 1.0 eV, where HSE06 gave 4.2."], "values": {"volume_Å3_per_atom": 18.19, "density_g_per_cm3": 3.88, "formation_energy_eV_per_atom": -0.815, "band_gap_eV": 0.86, "least_direct_gap_eV": 0.95, "magnetic_order": "antiferromagnetic", "net_spin_moment_μB_per_formula_unit": 0.0, "largest_atomic_spin_moment_μB": 2.59}, "structure": {"origin_choice": 2, "cell": {"a": 10.061}, "sites": [["Zn", "8a", 0.125, 0.125, 0.125], ["Cr", "16d", 0.5, 0.5, 0.5], ["S", "32e", 0.2598, 0.2598, 0.2598]], "relaxed_in": "rVV10", "starting_structure": "a measured one from the Crystallography Open Database", "before_relaxation": {"space_group": "Fd-3m", "origin_choice": 2, "cell": {"a": 9.974}, "sites": [["Zn", "8a", 0.125, 0.125, 0.125], ["Cr", "16d", 0.5, 0.5, 0.5], ["S", "32e", 0.2596, 0.2596, 0.2596]]}}, "measured": ["Measured at an unlisted temperature: a = 9.974 Å (Wittlinger et al., Physics and Chemistry of Minerals, 1997; COD 9006521). The relaxed volume is 2.6% larger. In the measured cell, the relaxed fractional coordinates put every atom within 0.01 Å of its measured place."], "notes_on_the_results": {"notes": ["Relaxed ZnCr₂S₄: space group Fd-3m, 14 atoms in the primitive cell, 18.19 Å³ per atom, 3.88 g/cm³", "Neighbours: Zn has 4 S at 2.35 Å [ZnS₄ tetrahedron]. Cr has 6 S at 2.42 Å [CrS₆ octahedron, angles 85 to 95°]. S has 1 Zn at 2.35 Å and 3 Cr at 2.42 Å. The shortest Cr–Cr distance is 3.56 Å.", "Formation energy: −0.815 eV per atom, from hcp Zn (space group P6_3/mmc), antiferromagnetic bcc Cr (space group Im-3m) and orthorhombic S₈ (space group Fddd).", "Magnetism: antiferromagnetic, with no net moment. Spins are opposed in 1/3 of the Cr–Cr pairs at 3.56 Å. The spins form (100) layers 2.5 Å apart, two up and two down. The moments within atomic spheres, whose radii are about 0.4 of each atom's shortest bond and so grow with it, are Cr ±2.59; S ±0.05 and 0.00 μB.", "This is the lowest state found from six collinear starts. On the structure relaxed from parallel spins, rougher runs with fewer k-points give the states these energies in meV per Cr, by the share of Cr–Cr pairs that are opposed: this order (1/3 at 3.56 Å and 2/3 at 6.17 Å), −13.5; 2/3 at 3.56 Å and 1/3 at 6.17 Å, −9.3; parallel, 0; half at 3.56 Å and half at 6.17 Å, +0.8. With each relaxed and with the full k-points, this state lies 17.7 meV per Cr below parallel spins. The list leaves out further states, from +1.4 up.", "This order strains the crystal by up to 0.3% and shifts atoms by up to 0.02 Å, which is averaged out in the structure above.", "Band gap (rVV10): 0.86 eV, indirect. The least direct gap is 0.95 eV. That is in the zone of the magnetic cell, which is twice as large as the crystal's primitive cell and folds its bands."]}, "run_times": {"this_calculation": ["VASP, rVV10 single point, 8 runs (14 atoms): from 32 s (4×4×4 k-mesh, light settings) to 2.5 min (108 k-points, spin-polarised) on 16 vCPUs, summing to 14 min.", "VASP, rVV10 single point, 3 runs (28 atoms, spin-polarised): from 3.2 min (32 k-points, light settings) to 7.0 min (54 k-points) on 32 vCPUs, summing to 15 min.", "The learned potential PET-OMat, finite-difference Hessian to precondition DFT's relaxation, 2 runs: 11 s (28 atoms) and 12 s (14 atoms) on 4 vCPUs (AMD EPYC).", "VASP, rVV10 relaxation (14 atoms, 4×4×4 k-mesh, spin-polarised, 3 steps): 5.0 min on 16 vCPUs (Intel Xeon).", "VASP, rVV10 relaxation (28 atoms, 36 k-points, spin-polarised, 4 steps): 24 min on 32 vCPUs (AMD EPYC).", "VASP, rVV10 single point with band energies (28 atoms, 54 k-points, bands at 72 k-points, spin-polarised): 43 min on 32 vCPUs (AMD EPYC).", "Together these used 49 vCPU-hours."]}}